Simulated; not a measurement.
{"formula": "YbClF", "space_group": "P4/nmm", "property": "electric field gradients and quadrupole couplings", "method": {"name": "r²SCAN", "program": "dft", "known_error": "In our tests on 74 crystals, 83 quadrupole couplings of various elements lay typically 10% from the measured ones, and within 25% four times in five, though small ones can be far off."}, "notes": ["The gradients are for atoms at rest. Vzz is the tensor's principal value of largest size. A coupling is the size of eQVzz/h, for the isotope's tabulated quadrupole moment Q (Stone, IAEA, INDC(NDS)-0833, 2021).", "Spin–orbit coupling is left out, which can move the gradients at and beside Yb. In our tests it moved some heavy elements' by next to nothing, and Bi's in Bi₂Se₃ by over half.", "The remaining notes are on the crystal's structure and ground state.", "r²SCAN binds trivalent Yb too weakly, by about 0.6 eV for each Yb atom beyond its usual error, and divalent YbCl₂ by 0.4, in our tests against measurement.", "r²SCAN puts ytterbium's filled 4f states too high, so the real gap may be much wider than r²SCAN's.", "With spin–orbit coupling a gap in r²SCAN is usually too narrow, so it needn't be nearer the real one than the gap without."], "values": {"sites": {"Yb": {"Vzz_1e21_V_per_m2": 1.39, "asymmetry": 0.0}, "Cl": {"Vzz_1e21_V_per_m2": -2.01, "asymmetry": 0.0, "Vzz_axis": "along c (towards a neighbouring Yb)", "isotope": "35Cl", "quadrupole_coupling_size_MHz": 3.97, "highest_NQR_line_MHz": 1.98}, "F": {"Vzz_1e21_V_per_m2": 0.84, "asymmetry": 0.0}}}, "structure": {"origin_choice": 2, "cell": {"a": 3.883, "c": 6.83}, "sites": [["Yb", "2c", 0.25, 0.25, 0.2045], ["Cl", "2c", 0.25, 0.25, 0.6445], ["F", "2a", 0.75, 0.25, 0]], "relaxed_in": "r²SCAN", "starting_structure": "a calculated one from the Materials Project"}, "ground_state": {"method": "r²SCAN", "program": "dft", "energy_above_hull_meV_per_atom": 0, "magnetic_order": "none"}, "notes_on_the_results": {"notes": ["By Löwdin's projections, Cl's p orbital along the axis of Vzz holds 1.81 electrons, and the two across it 1.79 each on average. These counts move charge from anions to cations, so they compare only between sites with like neighbours, and to about 0.03 electron. In our tests an imbalance of under 0.2 electron followed the gradient poorly."]}, "run_times": {"this_property": ["r²SCAN single point with electric field gradients (6 atoms, 384 k-points): 8 s on 4 vCPUs (AMD EPYC).", "r²SCAN single point (6 atoms, 384 k-points): 9 s on 4 vCPUs (AMD EPYC).", "Together these used 68 vCPU-seconds."]}}